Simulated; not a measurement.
{"formula": "Ag2SiSe3", "space_group": "P2_1/c", "property": "point defect", "of": {"defect": "P on Si's site"}, "method": {"name": "HSE06 supercell at one k-point, with the atoms held where r²SCAN left them after a search in PBEsol, and corrected for its size", "program": "VASP 6.6.1, with our DFT code for the band gap and the permittivities, and pydefect 0.10.1 for the correction"}, "notes": ["Charges from +1 to −1 were calculated, in a supercell of 48 atoms whose images lie 9.8 Å apart. There, at one mean-value k-point, away from Γ, VASP relaxed twelve defect structures with PBEsol, and then, with r²SCAN, the best at each charge that the defect held. A relaxation stops, often at its first step in the second functional, once it is predicted to gain under 4 meV more in the first or 8 meV in the second, and that gain is counted. One that runs out of steps may have up to 50 meV left. The size correction (after Kumagai and Oba) uses a static permittivity of 10.3 to 12.2 by axis.", "Only the nearest neighbours are listed, so longer bonds may be left out.", "The remaining notes are on the crystal's structure and ground state.", "r²SCAN puts Cu's and Ag's filled d levels too high, so such a compound's gap is typically 0.6 to 1.1 eV too narrow, and can close."], "caution": "Some of these results are doubtful; see the notes after them.", "structure": {"cell": {"a": 6.865, "b": 6.967, "c": 13.838, "beta": 117.86}, "sites": [["Ag", "4e", 0.013, 0.1344, 0.3654], ["Ag", "4e", 0.266, 0.5412, 0.7605], ["Si", "4e", 0.341, 0.6551, 0.4993], ["Se", "4e", 0.0387, 0.7473, 0.8476], ["Se", "4e", 0.3448, 0.1772, 0.0239], ["Se", "4e", 0.3874, 0.6964, 0.1523]], "relaxed_in": "r²SCAN", "starting_structure": "a guess, made by putting other elements into another crystal's structure, and relaxing or resizing it with learned potentials"}, "values": {"host_band_gap_eV": 1.68, "stable_charges": null, "transition_levels": [{"charges": "+1/-1", "above_valence_band_eV": null, "below_conduction_band_eV": null}]}, "ground_state": {"method": "r²SCAN", "program": "our DFT code", "energy_above_hull_meV_per_atom": 18, "magnetic_order": "none"}, "notes_on_the_results": {"notes": ["VASP then ran HSE06 on two of the defect's structures and on the perfect cell, with the atoms held. Those are the states that were stable in r²SCAN or might become so, and the hybrid hasn't tested any other charge. The valence-band top is the perfect cell's highest level, moved by r²SCAN's step from its k-point to the true top, and the gap of 1.7 eV is HSE06's by our DFT code.", "As the Fermi level rises through the gap, the defect's charge seems to go from +1 to −1. (+1/−1) isn't settled: at a charge of 0, the search for a trapped electron found only one that has at most a quarter of its orbital on any one atom, and whose depth this method can't give. Such a carrier can still be a small polaron that one atom shares with its neighbours. By r²SCAN or r²SCAN+rVV10, with the self-interaction taken out, most that we examined had over two thirds of their orbital on seven atoms. Whatever that state's energy, the charges +1 and −1 cross 0.96 eV above the valence-band top and 0.72 eV below the conduction-band bottom, so the donor level is at least that deep. The charge of −1 may not be stable at all, since the state at a charge of 0 may lie lower.", "Counting from the valence-band top, the study from r²SCAN's energies, in the same gap, has (+1/−1) unsettled at 0.90 eV.", "At a charge of +1, it has 4 Se at 2.20 to 2.30 Å, where Si had 4 Se at 2.24 to 2.34 Å. At a charge of −1, it has 3 Se at 2.23 to 2.35 Å, where Si had 4 Se at 2.24 to 2.34 Å (of which 1 Se is now 4.12 Å away), and lies 1.4 Å off the site, and one Ag atom has moved 1.0 Å towards the defect's site.", "The remaining notes are on the crystal's structure and ground state.", "An estimate puts this formula's other structure higher. It rests on a stored DFT result in our DFT code's r²SCAN+rVV10, shifted by a fit to the scale of our DFT code's r²SCAN. Only the shift depends on a structure that a learned potential relaxed."], "on_the_method": {"known_error": "Twenty donors' levels were 0.13 eV from measured ones on average, but the eight deeper than 0.1 eV were 0.3 off and the worst 1.2."}}, "run_times": {"this_property": ["Our DFT code, r²SCAN single point (24 atoms, 18 k-points): 22 s on 4 vCPUs (AMD EPYC).", "Our DFT code, HSE06 single point with band energies (24 atoms, 36 k-points, bands at 3 k-points): 8.3 min on 32 vCPUs (AMD EPYC).", "Our DFT code, r²SCAN single point with band energies (24 atoms, 36 k-points, bands at 4 k-points): 13 s on 16 vCPUs (AMD EPYC).", "Our DFT code, r²SCAN DFPT Γ-point phonons, permittivity and Born charges with their ground state (24 atoms, 48 k-points, further k-points of its own for the field's response): 8.9 min on 16 vCPUs (AMD EPYC).", "pydefect, finite-size charge corrections, 21 runs: 2 to 4 s each on 4 vCPUs, summing to 61 s.", "Its runs, timed or not, include those on the perfect crystal, and the semilocal search for the defect's structures."]}}